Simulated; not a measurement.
{"defect": "one of the stack's own C–C bonds", "passivant": "2 H", "place": "1.1 Å into the 4H-SiC from interface 1, the Si face, (0001), of 4H-SiC under SiO₂", "stack": "SiO₂ on the polar faces of 4H-SiC (model 4)", "series": ["the passivants of one bond (at C153–C169, one of the stack's own C–C bonds) in a stack of SiO₂ on the polar faces of 4H-SiC (model 4), by the passivant"], "model": "The clean cell has 280 atoms and is 11.1 × 11.1 Å in the plane. It repeats 15 Å of 4H-SiC and 11 Å of amorphous SiO₂, with no vacuum. In the plane the 4H-SiC has r²SCAN's lattice constant (a = 3.078 Å). The film is one small, fully bonded network of about 2.3 g/cm³, which stands in for the glass. Interface 1 has 11 Si–O bonds to the film, with one C adatom on a hollow between three Si (the H3 site) and one C atom on a Si site of the top plane. Interface 2 has six C–Si and three C–O bonds to the film. The cell is one of 48 networks that were annealed by switching bonds under a model of springs, with eight H atoms on chosen sorts of site. The learned potential PET-MAD relaxed the lowest, and r²SCAN chose among eight for a low energy, a clean gap, a small field in the channel and a usual density. The cell was aged until 47 anneals and pushes with PET-MAD proposed nothing that r²SCAN put 0.01 eV lower. r²SCAN then relaxed its atoms and its period. A real interface has many local structures, and this is only one.", "method": "Plane-wave PAW DFT in our DFT code, with waves that fade out about a cutoff of 510 eV and end at 561, the one k-point (¼, ¼, ¼) and 0.01 eV of Gaussian smearing. The meta-GGA r²SCAN and the screened hybrid HSE06 each relaxed all the atoms, at a fixed lattice. The learned potential PET-MAD, which knows no charge, relaxed 44 starts of the bare defect and 54 with the passivant, and proposed their forms. Rough neutral single points, and then the relaxed states' orbitals, suggested which charges could be stable with the Fermi level between about -1.6 and 4.7 eV on HSE06's scale below. No charge past ±4 was tried, nor past ±2 in a cell that differs from the clean one only by an O atom or an added H. r²SCAN relaxed the likeliest forms, and any that were built by rule, with the charge +2, +1, 0, −1 or −2 when bare and +2, +1, 0, −1 or −2 with the passivant. In each charge that the bare defect or the passivated one held, it also relaxed any new form among the lowest two that another learned potential found from those forms and 32 or more distortions. For the bare and the passivated defect that search had two rounds, whose starts and forms are counted together, repeats included. The second had more and other distortions, and handed up to twice as many forms to r²SCAN. HSE06 relaxed the lowest of them, and further starts. Each charge's lowest state was then solved again with a free spin and a search for lower electronic states. A charge counts only if it stays at the defect, and its periodic images are removed by this study's own solution of Komsa and Pasquarello's model for layered dielectrics. The single points are only of the charges that HSE06 holds. So small a cell can't show a shallow level. A layer's band edges are calculated apart, in the same functional on a k-mesh, and lined up by the potential at its inner atoms. They are the bulk material's, and lack a thin layer's confinement, though a monolayer's are those of the lone sheet. A crystal's have r²SCAN's shift from spin–orbit coupling, which nothing else has, and a glass's lie in the tails of its bands. No energy has vibrations or temperature.", "known_errors": "Against 10 measured activation energies of H₂'s reaction with dangling bonds and of the H's loss, with zero-point terms, HSE06 was 0.35 eV off on average (16% of their size). That missed our marks, but beat predicting no change between like cases. The others' mean misses were: HISS 0.36 eV (17%), r²SCAN 0.39 eV (18%). At the Si and Ge of a channel, its barriers counted from H₂ in the gas were on average 0.33 eV too low (21%), and its energies to free an H atom 0.48 eV too high (18%). Some of the measured barriers count from H₂ dissolved in the oxide, which could move that first error by 0.1 eV (6%) either way. Those are all in Si, SiGe, SiC or SiO₂, and no other material's, passivant's or step's energy was checked. r²SCAN's anharmonic X–H stretches were on average 2.6% from 12 measured ones, some of them on free surfaces. That failed our check, as it did no better between like cases than predicting no change. Against 10 measured levels of dangling bonds at Si and SiC under SiO₂, HSE06 was 0.58 eV off on average (28% of the gap). That failed our check, as it did no better between like cases than predicting no change. On Si its +1/0 levels were on average 0.31 eV too low (28%), and its 0/−1 levels 0.13 eV too high (12%). On SiC those of a C adatom over a second-layer C, which may not be the measured centre, were 2.01 eV too high (62%). On the hollow site, which was tried afterwards, its +1/0 level was 0.43 eV too low (13%), and its 0/−1 level 0.92 eV too high (28%). Against 46 measured levels of main-group defects in bulk crystals, placed in the middle of such stacks' channels, HSE06 gave a value for 43, and was 0.13 eV off on average (7% of the gap). That missed our marks, but beat predicting no change between like cases. Against 24 measured levels of transition metals placed likewise, HSE06 was 0.18 eV off on average (13% of the gap). That passed our check. Against 9 measured levels in insulators, which are less surely assigned, HSE06 gave a value for 7, and was 0.54 eV off on average (8% of the insulator's calculated gap), mostly too low. That missed our marks, but beat predicting no change between like cases. Against 36 measured valence offsets at insulators, HSE06 was 0.73 eV off on average (36% of their size), mostly too low. That missed our marks, but beat predicting no change between like cases. HSE06's isotropic hyperfine couplings were a median of 22% from 9 measured ones. That missed our marks, but beat predicting no change between like cases. This stack's HSE06 barrier for holes from 4H-SiC into amorphous SiO₂, at its (0001) face, is 0.30 eV (11%) under the median of 4 laboratories' measurements, which span 1.1 eV. This stack's HSE06 barrier for electrons from the valence edge of 4H-SiC into amorphous SiO₂, at its (0001) face, is 1.05 eV (18%) under one laboratory's measurement. A 4×4 k-mesh moved r²SCAN's formation energies of seven defects by up to 0.03 eV (about 1%) in a stack on Si that is 12 Å wide, and a Si vacancy's by 0.18 eV (about 5%) in one of 11 Å. The search for forms had one round unless the method says two, and it can miss a lower one, above all in a glass. After one round, a harder search put some charge over 0.1 eV lower in r²SCAN in 18 of 70 random defects, by 0.55 eV on average (19% of those formation energies) and up to 1.3. After two, a third round did so in 8 of 50 others, by 0.47 eV on average (23% of those formation energies) and up to 1.0. A state with fewer than two unpaired electrons had our DFT code's light search for lower electronic states, and its standard one lowered none of 180 such states. In 139 defects, VASP's r²SCAN levels on the same structures differed by 0.02 eV on average (0.8% of the first layer's HSE06 gap). In 73 cases drawn at random, a wider search from another seed found a passivated form over 0.1 eV lower in r²SCAN for 21, by up to 3.44 eV (74% of its binding energy). In 69 cases, VASP's r²SCAN binding energy on the same structures differed by 0.03 eV on average (0.5%).", "notes": ["In HSE06's charge +2 the passivant has left the defect's own atoms, and bonds to O233 and O264.", "The lone interstitial: In HSE06's charge +1 it brings the new bonds C103–H281 and Si115–H281. In HSE06's charge −1 it brings the new bonds Si112–H281, Si114–H281, Si115–H281 and Si145–H281.", "At a level outside the gap of 4H-SiC, one of the two charges would in time give its carrier to those bands. It stays at the defect here, since this thin cell's gap is wider or its own atoms hold it.", "With the passivant: In charge +2 it lies 0.2 Å into the amorphous SiO₂ from interface 1, the Si face, (0001), of 4H-SiC under SiO₂.", "The interstitial H that some binding energies count from isn't at the named place in every charge. In HSE06 its charge −1 lies 5.1 Å into the 4H-SiC."], "conventions": "Edges, levels and orbitals count from each functional's own valence edge of 4H-SiC, where that layer comes nearest to the bare defect, though a lone interstitial inside that layer counts from the edge at its own place. A built-in field makes that edge vary with depth, which moves any energy that changes the charge. A binding energy is what it takes to remove the passivant, and a reaction energy is negative where passivation gives energy off. An energy at an edge or at mid-gap has the Fermi level there in 4H-SiC, and each defect in its lowest held charge. Atoms keep their numbers in the clean stack, added ones follow those, and z runs across the layers. Each near atom is at its periodic image nearest the defect, so a bond may cross the cell's edge. An IAO charge is an atom's charge in our DFT code's intrinsic atomic orbitals.", "band_edges_eV": {"HSE06": {"4H-SiC": {"valence": 0.0, "conduction": 3.13}, "amorphous SiO₂": {"valence": -2.52, "conduction": 4.95}}, "HISS": {"4H-SiC": {"valence": 0.0, "conduction": 3.67}, "amorphous SiO₂": {"valence": -2.87, "conduction": 5.67}}, "TASK": {"4H-SiC": {"valence": 0.0, "conduction": 2.96}, "amorphous SiO₂": {"valence": -2.3, "conduction": 6.19}}, "r²SCAN": {"4H-SiC": {"valence": 0.0, "conduction": 2.6}, "amorphous SiO₂": {"valence": -2.1, "conduction": 4.26}}, "G₀W₀ from HSE06, in the bulk crystal, on HSE06's scale, with no like correction to the defect's levels": {"known_error": "G₀W₀'s edges aren't shown to be better than the hybrids'. It has no vertex terms or vibrations, its gap of Si is 1.41 eV, or 26% over the 1.12 measured at room temperature, and a start from r²SCAN made seven crystals' gaps 6 to 15% narrower.", "4H-SiC": {"valence": -0.68, "conduction": 3.01}}}, "binding_energy_eV": {"against 2 free H atoms": {"with both in charge 0": {"HSE06": 4.63, "HISS": 4.85, "r²SCAN": 4.75}, "with both in charge −1": {"HSE06": 4.38, "HISS": 4.58, "r²SCAN": 4.56}, "with both in charge −2": {"HSE06": 5.51, "HISS": 5.77}, "at the valence edge": {"HSE06": 5.67, "HISS": 6.26, "r²SCAN": 4.82}, "at mid-gap": {"HSE06": 4.63, "HISS": 4.85, "r²SCAN": 4.75}, "at the conduction edge": {"HSE06": 4.63, "HISS": 4.85, "r²SCAN": 4.75}}, "against 2 separate atoms of interstitial H, as found at one place 7.2 Å into the 4H-SiC": {"at the valence edge, where HSE06 gives that the charge +1": {"HSE06": 2.44, "r²SCAN": 2.3}, "at mid-gap, where HSE06 gives that the charge +1": {"HSE06": 4.53, "r²SCAN": 4.83}, "at the conduction edge, where HSE06 gives that the charge −1": {"HSE06": 2.22, "r²SCAN": 2.46}}}, "reaction_energy_at_mid-gap_eV": {"exchanging atoms with H₂ molecules": {"HSE06": -0.1, "HISS": -0.32, "r²SCAN": -0.08}}, "effect on the gap of 4H-SiC": {"bare, it is neutral across the gap; with the passivant, it has a deep level in the gap": ["HSE06", "HISS", "r²SCAN"], "bare, it is neutral across the gap; with the passivant, it is neutral across the gap": ["TASK"]}, "lowest_held_charges_as_the_Fermi_level_rises_through_that_gap": {"bare": {"HSE06": ["0"], "HISS": ["0"], "TASK": ["0"], "r²SCAN": ["0"]}, "passivated": {"HSE06": ["+2", "0"], "HISS": ["+2", "0"], "TASK": ["0"], "r²SCAN": ["+2", "0"]}}, "charge_transition_levels_eV": {"bare": {"0/−1, which are never the lowest together in HSE06": {"HSE06": 4.35, "HISS": 4.67, "TASK": 3.89, "r²SCAN": 3.75}, "0/−2": {"HSE06": 4.03, "HISS": 4.44, "TASK": 3.61}, "−1/−2, which are never the lowest together in HSE06": {"HSE06": 3.71, "HISS": 4.2, "TASK": 3.32}}, "passivated": {"+2/+1, which are never the lowest together in HSE06": {"HSE06": 1.13, "HISS": 1.25, "TASK": 0.49, "r²SCAN": 0.52}, "+2/0": {"HSE06": 0.52, "HISS": 0.71, "TASK": -0.08, "r²SCAN": 0.04}, "+1/0, which are never the lowest together in HSE06": {"HSE06": -0.09, "HISS": 0.16, "TASK": -0.64, "r²SCAN": -0.45}, "0/−1, which are never the lowest together in HSE06": {"HSE06": 4.6, "HISS": 4.94, "TASK": 4.1, "r²SCAN": 3.94}, "0/−2": {"HSE06": 3.59, "HISS": 3.97, "TASK": 3.15, "r²SCAN": 3.07}, "−1/−2, which are never the lowest together in HSE06": {"HSE06": 2.58, "HISS": 3.0, "TASK": 2.21, "r²SCAN": 2.21}}}, "agreement_of_the_functionals": {"spread_of_the_binding_energy_at_mid-gap": "0.22 eV, or 5% of HSE06's binding energy", "all_give_the_reaction_with_the_elements_one_sign": true}, "bare_at_mid-gap_in_HSE06": [{"charge": "0", "net_spin_moment_mu_B": 0, "atoms": [{"atom": "C153", "bonds_angstrom": {"C169": 1.638, "Si170": 1.903, "Si138": 1.908, "Si167": 1.927}, "bond_angles_degrees": [103.3, 103.8, 106.8, 111.5, 114.6, 115.9], "iao_charge": -0.8, "iao_charge_in_the_clean_stack": -0.8}, {"atom": "C169", "bonds_angstrom": {"H183": 1.092, "C152": 1.638, "C153": 1.638, "C155": 1.641}, "bond_angles_degrees": [105.1, 105.3, 105.5, 113.0, 113.3, 113.6], "iao_charge": -0.1, "iao_charge_in_the_clean_stack": -0.1}], "distances_across_the_defect_angstrom": {"C153–C169": 1.64}, "largest_move_of_a_host_atom_angstrom": {"within 5 Å": 0.0, "beyond": 0.01}, "included_correction_for_periodic_images_eV": 0.0}], "passivated_in_HSE06": [{"charge": "+2", "net_spin_moment_mu_B": 0, "atoms": [{"atom": "H281", "bonds_angstrom": {"O233": 1.003}, "iao_charge": 0.41}, {"atom": "H282", "bonds_angstrom": {"O264": 0.972}, "iao_charge": 0.45}, {"atom": "C153", "bonds_angstrom": {"C169": 1.633, "Si170": 1.904, "Si167": 1.918, "Si138": 1.922}, "bond_angles_degrees": [102.9, 103.8, 106.2, 111.2, 115.2, 116.3], "iao_charge": -0.8, "iao_charge_in_the_clean_stack": -0.8}, {"atom": "C169", "bonds_angstrom": {"H183": 1.093, "C153": 1.633, "C152": 1.636, "C155": 1.641}, "bond_angles_degrees": [105.2, 105.4, 105.5, 112.6, 113.3, 113.9], "iao_charge": -0.09, "iao_charge_in_the_clean_stack": -0.1}], "distances_across_the_defect_angstrom": {"C153–C169": 1.63}, "new_bonds_angstrom": {"O233–H281": 1.0, "O264–H282": 0.97}, "largest_move_of_a_host_atom_angstrom": {"within 5 Å": 0.23, "beyond": 0.07}, "included_correction_for_periodic_images_eV": 0.55}, {"charge": "+1", "net_spin_moment_mu_B": 1, "atoms": [{"atom": "H281", "bonds_angstrom": {"C153": 1.105}, "iao_charge": 0.2}, {"atom": "H282", "bonds_angstrom": {"C169": 1.088}, "iao_charge": 0.18}, {"atom": "C153", "bonds_angstrom": {"H281": 1.105, "Si170": 1.819, "Si167": 1.839, "Si138": 1.869}, "bond_angles_degrees": [103.8, 105.0, 107.3, 111.2, 113.8, 114.6], "iao_charge": -1.05, "iao_charge_in_the_clean_stack": -0.8}, {"atom": "C169", "bonds_angstrom": {"H282": 1.088, "C152": 1.527, "C155": 1.533}, "bond_angles_degrees": [114.3, 115.4, 128.6], "iao_charge": -0.21, "iao_charge_in_the_clean_stack": -0.1}, {"atom": "H183", "bonds_angstrom": {"O233": 1.006}, "iao_charge": 0.41, "iao_charge_in_the_clean_stack": 0.19}], "distances_across_the_defect_angstrom": {"C153–C169": 2.77}, "new_bonds_angstrom": {"C153–H281": 1.1, "C169–H282": 1.09, "H183–O233": 1.01}, "broken_bonds_angstrom": {"C153–C169": 2.77, "C169–H183": 3.21}, "largest_move_of_a_host_atom_angstrom": {"within 5 Å": 2.69, "beyond": 0.1}, "hirshfeld_spins": {"C169": 0.48}, "hyperfine_couplings_MHz": [{"atom": "C169", "isotope": "C-13", "isotropic": 99.4, "principal_values": [32.0, 32.8, 233.4]}, {"atom": "H282", "isotope": "H-1", "isotropic": -56.0, "principal_values": [-88.4, -54.0, -25.7]}, {"atom": "Si177", "isotope": "Si-29", "isotropic": -71.3, "principal_values": [-80.8, -67.4, -65.8]}, {"atom": "Si172", "isotope": "Si-29", "isotropic": -59.9, "principal_values": [-68.3, -56.4, -55.0]}], "localised_orbitals": [{"eV": 0.58, "spin": "up", "filling": 1.0, "share_on_the_near_atoms": 0.8, "largest_shares": {"C169": 0.33, "C152": 0.08, "C155": 0.07, "H281": 0.06}}, {"eV": 2.86, "spin": "down", "filling": 0.0, "share_on_the_near_atoms": 0.76, "largest_shares": {"C169": 0.31, "H281": 0.07, "H282": 0.06, "C153": 0.05}}], "included_correction_for_periodic_images_eV": 0.11}, {"charge": "0", "net_spin_moment_mu_B": 0, "atoms": [{"atom": "H281", "bonds_angstrom": {"C153": 1.071}, "iao_charge": 0.2}, {"atom": "H282", "bonds_angstrom": {"C169": 1.096}, "iao_charge": 0.17}, {"atom": "C153", "bonds_angstrom": {"H281": 1.071, "Si170": 1.823, "Si167": 1.839, "Si138": 1.849}, "bond_angles_degrees": [101.7, 105.5, 105.7, 112.3, 114.0, 116.1], "iao_charge": -1.06, "iao_charge_in_the_clean_stack": -0.8}, {"atom": "C169", "bonds_angstrom": {"H183": 1.087, "H282": 1.096, "C152": 1.606, "C155": 1.608}, "bond_angles_degrees": [96.8, 105.3, 106.1, 111.9, 112.1, 121.2], "iao_charge": -0.29, "iao_charge_in_the_clean_stack": -0.1}], "distances_across_the_defect_angstrom": {"C153–C169": 2.94}, "new_bonds_angstrom": {"C153–H281": 1.07, "C169–H282": 1.1}, "broken_bonds_angstrom": {"C153–C169": 2.94}, "largest_move_of_a_host_atom_angstrom": {"within 5 Å": 0.85, "beyond": 0.07}, "included_correction_for_periodic_images_eV": 0.0, "near_atoms_angstrom": {"H183": [0.04, -0.03, 0.79], "H281": [-0.57, 0.55, -0.45], "C169": [0.7, -0.66, 0.19], "C152": [-0.11, -1.82, -0.57], "C155": [1.83, 0.2, -0.56], "H282": [1.2, -1.15, 1.03], "C153": [-1.32, 1.25, -0.77], "Si167": [-2.9, 0.66, -0.04], "Si170": [-0.78, 2.87, -0.13], "Si138": [-1.18, 1.14, -2.61], "C124": [0.14, -0.11, -3.15], "O225": [-2.8, 0.37, 1.6], "O241": [-0.83, 2.78, 1.5], "Si177": [1.05, -3.2, -0.02], "Si172": [3.25, -0.91, 0.03], "O246": [1.09, -3.32, 1.62], "C154": [2.77, -2.64, -0.59], "O234": [3.43, -0.85, 1.66], "O280": [1.94, 0.09, 3.55], "C122": [-2.88, 0.64, -3.21], "C156": [-1.98, 4.08, -0.82], "Si192": [3.15, -0.93, 3.24], "C163": [-4.17, 1.95, -0.5]}}, {"charge": "−1", "net_spin_moment_mu_B": 1, "atoms": [{"atom": "H281", "bonds_angstrom": {"C153": 1.101}, "iao_charge": 0.22}, {"atom": "H282", "bonds_angstrom": {"C169": 1.079}, "iao_charge": 0.15}, {"atom": "C153", "bonds_angstrom": {"H281": 1.101, "Si170": 1.822, "Si167": 1.847, "Si138": 1.849}, "bond_angles_degrees": [102.8, 104.1, 110.4, 110.4, 113.8, 114.3], "iao_charge": -1.06, "iao_charge_in_the_clean_stack": -0.8}, {"atom": "C169", "bonds_angstrom": {"H282": 1.079, "H183": 1.081, "C152": 1.501}, "bond_angles_degrees": [108.7, 118.5, 120.5], "iao_charge": -0.39, "iao_charge_in_the_clean_stack": -0.1}, {"atom": "C155", "bonds_angstrom": {"Si173": 1.775, "Si140": 1.793, "Si172": 1.795}, "bond_angles_degrees": [110.1, 115.5, 116.2], "iao_charge": -1.19, "iao_charge_in_the_clean_stack": -0.79}], "distances_across_the_defect_angstrom": {"C153–C169": 2.86}, "new_bonds_angstrom": {"C153–H281": 1.1, "C169–H282": 1.08}, "broken_bonds_angstrom": {"C153–C169": 2.86, "C155–C169": 2.6}, "largest_move_of_a_host_atom_angstrom": {"within 5 Å": 1.1, "beyond": 0.12}, "hirshfeld_spins": {"C169": 0.53, "C155": 0.09}, "hyperfine_couplings_MHz": [{"atom": "C169", "isotope": "C-13", "isotropic": 215.7, "principal_values": [148.4, 149.5, 349.0]}, {"atom": "Si137", "isotope": "Si-29", "isotropic": -80.8, "principal_values": [-93.0, -75.0, -74.4]}, {"atom": "C155", "isotope": "C-13", "isotropic": 68.1, "principal_values": [59.1, 59.3, 86.1]}, {"atom": "H282", "isotope": "H-1", "isotropic": -47.2, "principal_values": [-78.4, -50.0, -13.3]}], "localised_orbitals": [{"eV": 0.7, "spin": "up", "filling": 1.0, "share_on_the_near_atoms": 0.69, "largest_shares": {"C155": 0.24, "C169": 0.14, "C152": 0.07, "H281": 0.04}}, {"eV": 1.3, "spin": "down", "filling": 1.0, "share_on_the_near_atoms": 0.7, "largest_shares": {"C155": 0.44}}, {"eV": 2.45, "spin": "up", "filling": 1.0, "share_on_the_near_atoms": 0.76, "largest_shares": {"C169": 0.27, "C155": 0.26, "H183": 0.05}}], "included_correction_for_periodic_images_eV": 0.11}, {"charge": "−2", "net_spin_moment_mu_B": 0, "atoms": [{"atom": "H281", "bonds_angstrom": {"C169": 1.078}, "iao_charge": 0.2}, {"atom": "H282", "bonds_angstrom": {"C169": 1.083}, "iao_charge": 0.14}, {"atom": "C153", "bonds_angstrom": {"Si170": 1.758, "Si138": 1.766, "Si167": 1.773}, "bond_angles_degrees": [111.8, 115.7, 117.2], "iao_charge": -1.26, "iao_charge_in_the_clean_stack": -0.8}, {"atom": "C169", "bonds_angstrom": {"H281": 1.078, "H282": 1.083, "H183": 1.087, "C152": 1.563}, "bond_angles_degrees": [103.9, 107.9, 109.5, 110.7, 111.7, 112.9], "iao_charge": -0.46, "iao_charge_in_the_clean_stack": -0.1}, {"atom": "C155", "bonds_angstrom": {"Si173": 1.76, "Si140": 1.768, "Si172": 1.776}, "bond_angles_degrees": [111.5, 117.2, 118.0], "iao_charge": -1.26, "iao_charge_in_the_clean_stack": -0.79}], "distances_across_the_defect_angstrom": {"C153–C169": 2.95}, "new_bonds_angstrom": {"C169–H281": 1.08, "C169–H282": 1.08}, "broken_bonds_angstrom": {"C153–C169": 2.95, "C155–C169": 2.81}, "largest_move_of_a_host_atom_angstrom": {"within 5 Å": 1.4, "beyond": 0.14}, "localised_orbitals": [{"eV": 2.02, "spin": "both", "filling": 1.0, "share_on_the_near_atoms": 0.73, "largest_shares": {"C153": 0.25, "C155": 0.22, "H281": 0.06}}, {"eV": 2.3, "spin": "both", "filling": 1.0, "share_on_the_near_atoms": 0.74, "largest_shares": {"C155": 0.3, "C153": 0.24}}], "included_correction_for_periodic_images_eV": 0.41}], "hydrogen's_vibrations_in_r²SCAN": {"charge": "0", "stretches_with_only_that_bond's_atoms_moving_per_cm": [{"bond": "C169–H282", "length_angstrom": 1.095, "with_H": {"harmonic": 3001, "anharmonic_fundamental": 2877}, "with_D": {"harmonic": 2203, "anharmonic_fundamental": 2136}}], "harmonic_modes_of_its_H_with_all_other_atoms_held_per_cm": [793, 870, 1243, 1314, 2900, 3210], "their_zero_point_energy_eV": {"H": 0.64, "D": 0.453}}, "higher_forms_with_the_passivant": {"charge +2": {"HSE06": [{"eV_higher": 0.33, "net_spin_moment_mu_B": 0, "new_bonds_angstrom": {"C153–H281": 1.09, "C169–H282": 1.1, "H183–O233": 1.02}, "broken_bonds_angstrom": {"C153–C169": 2.73, "C169–H183": 3.28}}], "r²SCAN": [{"eV_higher": 0.1, "net_spin_moment_mu_B": 0, "new_bonds_angstrom": {"C153–H281": 1.1, "C169–H282": 1.1, "H183–O233": 1.02}, "broken_bonds_angstrom": {"C153–C169": 2.72, "C169–H183": 3.27}}, {"eV_higher": 0.15, "net_spin_moment_mu_B": 0, "new_bonds_angstrom": {"O225–H281": 0.97, "O233–H282": 1.01}}, {"eV_higher": 0.76, "net_spin_moment_mu_B": 0, "new_bonds_angstrom": {"O246–H282": 0.97, "O264–H281": 0.98}}, {"eV_higher": 0.82, "net_spin_moment_mu_B": 0, "new_bonds_angstrom": {"Si137–H282": 1.69, "C152–H282": 1.11, "C169–H281": 1.09, "H183–O233": 1.01}, "broken_bonds_angstrom": {"Si137–C152": 2.57, "C169–H183": 3.28}}, {"eV_higher": 0.88, "net_spin_moment_mu_B": 0, "new_bonds_angstrom": {"C153–H281": 1.11, "Si167–H281": 1.69, "C169–H282": 1.1, "H183–O233": 1.01}, "broken_bonds_angstrom": {"C153–Si167": 2.63, "C169–H183": 3.3}}, {"eV_higher": 1.01, "net_spin_moment_mu_B": 0, "new_bonds_angstrom": {"O225–H282": 0.97, "O241–H281": 1.04}}, {"eV_higher": 1.44, "net_spin_moment_mu_B": 0, "new_bonds_angstrom": {"C153–H281": 1.09, "H183–H282": 0.74}, "broken_bonds_angstrom": {"C153–C169": 2.77, "C169–H183": 2.72}}, {"eV_higher": 2.08, "net_spin_moment_mu_B": 0, "new_bonds_angstrom": {"C153–H281": 1.08, "C155–H282": 1.08}, "broken_bonds_angstrom": {"C153–C169": 3.07, "C155–C169": 2.97}}]}, "charge +1": {"r²SCAN": [{"eV_higher": 0.15, "net_spin_moment_mu_B": 1, "new_bonds_angstrom": {"C155–H281": 1.12, "C169–H282": 1.09, "H183–O233": 1.0}, "broken_bonds_angstrom": {"C155–C169": 2.7, "C169–H183": 3.73}}, {"eV_higher": 1.23, "net_spin_moment_mu_B": 1, "new_bonds_angstrom": {"C153–H281": 1.09, "C169–H282": 1.1}, "broken_bonds_angstrom": {"C153–C169": 2.87, "C155–C169": 2.81}}, {"eV_higher": 1.34, "net_spin_moment_mu_B": 1, "new_bonds_angstrom": {"C153–H281": 1.12, "H183–H282": 0.74}, "broken_bonds_angstrom": {"C153–C169": 2.64, "C169–H183": 2.85}}, {"eV_higher": 2.6, "net_spin_moment_mu_B": 1, "new_bonds_angstrom": {"O225–H281": 0.97, "O246–H282": 0.97}, "broken_bonds_angstrom": {"C153–C169": 2.58}}, {"eV_higher": 2.8, "net_spin_moment_mu_B": 1, "new_bonds_angstrom": {"O233–H282": 1.0, "O234–H281": 1.03}, "broken_bonds_angstrom": {"C153–C169": 2.57}}, {"eV_higher": 2.89, "net_spin_moment_mu_B": 1, "new_bonds_angstrom": {"O234–H282": 1.05, "O246–H281": 0.98}, "broken_bonds_angstrom": {"C153–C169": 2.56}}, {"eV_higher": 3.0, "net_spin_moment_mu_B": 1, "new_bonds_angstrom": {"O225–H282": 0.97, "O241–H281": 0.99}, "broken_bonds_angstrom": {"C153–C169": 2.61}}]}, "charge 0": {"r²SCAN": [{"eV_higher": 0.31, "net_spin_moment_mu_B": 0, "new_bonds_angstrom": {"C152–H281": 1.07, "C169–H282": 1.09}, "broken_bonds_angstrom": {"C152–C169": 2.89}}, {"eV_higher": 0.4, "net_spin_moment_mu_B": 0, "new_bonds_angstrom": {"C155–H282": 1.07, "C169–H281": 1.09}, "broken_bonds_angstrom": {"C155–C169": 2.88}}, {"eV_higher": 1.94, "net_spin_moment_mu_B": 0, "new_bonds_angstrom": {"C169–H281": 1.09, "C169–H282": 1.1, "H183–O233": 1.0}, "broken_bonds_angstrom": {"C153–C169": 2.81, "C169–H183": 3.12}}, {"eV_higher": 2.26, "net_spin_moment_mu_B": 0, "new_bonds_angstrom": {"C153–H281": 1.09, "C155–H183": 1.09, "C169–Si172": 1.98, "C169–H282": 1.09}, "broken_bonds_angstrom": {"C153–C169": 3.16, "C155–Si172": 2.49, "C169–H183": 2.11}}, {"eV_higher": 2.98, "net_spin_moment_mu_B": 2, "new_bonds_angstrom": {"C153–H281": 1.13, "H183–H282": 0.74}, "broken_bonds_angstrom": {"C153–C169": 2.7, "C169–H183": 2.84}}]}, "charge −1": {"r²SCAN": [{"eV_higher": 0.07, "net_spin_moment_mu_B": 1, "new_bonds_angstrom": {"C169–H281": 1.09, "C169–H282": 1.08}, "broken_bonds_angstrom": {"C153–C169": 2.93, "C155–C169": 2.86}}]}, "charge −2": {"r²SCAN": [{"eV_higher": 0.41, "net_spin_moment_mu_B": 0, "new_bonds_angstrom": {"C153–H281": 1.09, "C169–Si172": 1.87, "C169–H282": 1.08}, "broken_bonds_angstrom": {"C152–C169": 2.88, "C153–C169": 3.26}}]}}, "run_times": ["r²SCAN relaxation in our DFT code, 33 runs (280 to 281 atoms): 35 to 601 s each on 16 vCPUs (AMD EPYC, AMD EPYC 9755, Intel Xeon, Intel Xeon 6975P-C).", "search of the defect's forms with the learned potential PET-MAD, 6 runs (280 to 282 atoms): 224 to 665 s each on 16 vCPUs (AMD EPYC, Intel Xeon).", "r²SCAN single point with a search for lower states in our DFT code, 6 runs (280 to 281 atoms): 85 to 323 s each on 16 vCPUs (AMD EPYC, Intel Xeon).", "r²SCAN rough single points on the proposed forms in our DFT code, 17 runs (280 to 282 atoms): 26 to 301 s each on 16 vCPUs (AMD EPYC, AMD EPYC 9755, Intel Xeon).", "relaxations with a learned potential, and not DFT, 21 runs (280 to 282 atoms): 5 to 15 s each on one shared H100.", "HSE06 relaxation in our DFT code, 10 runs (280 to 281 atoms): 176 to 952 s each on 16 vCPUs (AMD EPYC, Intel Xeon).", "HSE06 single point with a search for lower states in our DFT code, 4 runs (280 to 281 atoms): 32 to 41 s each on one H200.", "HSE06 single point with a search for lower states in our DFT code, 3 runs (280 atoms): 694 to 1,662 s each on 32 vCPUs (AMD EPYC 9755, Intel Xeon).", "HISS single point with a search for lower states in our DFT code, 3 runs (280 atoms): 559 to 1,120 s each on 32 vCPUs (AMD EPYC, AMD EPYC 9755, Intel Xeon).", "HISS single point with a search for lower states in our DFT code (280 atoms): 51 s on one H200.", "TASK single point with a search for lower states in our DFT code, 8 runs (280 to 282 atoms): 11 to 25 s each on one H100.", "TASK single point with a search for lower states in our DFT code (280 atoms): 117 s on 16 vCPUs (AMD EPYC).", "r²SCAN relaxation in our DFT code, 46 runs (282 atoms): 9 to 39 s each on one H100.", "r²SCAN single point with a search for lower states in our DFT code, 6 runs (282 atoms): 11 to 15 s each on one H100.", "HSE06 relaxation in our DFT code, 7 runs (281 to 282 atoms): 15 to 23 s each on one H100.", "HSE06 single point with a search for lower states in our DFT code, 5 runs (282 atoms): 30 to 39 s each on one H100.", "HISS single point with a search for lower states in our DFT code, 5 runs (282 atoms): 45 to 62 s each on one H100.", "r²SCAN displacements of hydrogen in our DFT code (282 atoms): 662 s on 16 vCPUs (AMD EPYC 9755)."]}